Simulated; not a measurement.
{"formula": "CeRu4B4", "space_group": "I4_1/acd", "property": "Bader charges", "method": {"name": "r²SCAN, with Bader's analysis of the density", "program": "our DFT code", "known_error": "In our tests on over 100 crystals, our DFT code's and VASP's mean charges of an element differed by 0.01 e in the median, and by about 0.3 e at most, in perchlorates, where our DFT code's match a calculation with all the electrons."}, "notes": ["A Bader charge is not an oxidation state: in a salt it's usually smaller, and in an alloy it also counts how the atoms share the space.", "Our own script averages the atoms' charges, and gives any maximum of the density on a bond between two like atoms of a non-metal or metalloid to those atoms.", "Electrons between the atoms, as in an electride, count as an atom's unless the density has a maximum there.", "The remaining notes are on the crystal's structure and ground state.", "r²SCAN leaves the 4f electron of trivalent Ce at the Fermi level, which can make an insulator a metal. A partly filled 4f shell has several states in r²SCAN, and a calculation can end in one that is up to 0.1 eV per atom above the lowest."], "structure": {"origin_choice": 2, "cell": {"a": 7.469, "c": 15.098}, "sites": [["Ce", "8b", 0, 0.25, 0.125], ["Ru", "32g", 0.1141, 0.1017, 0.4361], ["B", "32g", 0.144, 0.083, 0.2929]], "relaxed_in": "r²SCAN", "starting_structure": "a calculated one from the Materials Project"}, "values": {"mean_charges_e": {"Ce": 1.6, "Ru": -0.15, "B": -0.25}, "mean_basin_volumes_Å3": {"Ce": 16.7, "Ru": 14.3, "B": 7.8}}, "ground_state": {"method": "r²SCAN", "program": "our DFT code", "energy_above_hull_meV_per_atom": 0, "magnetic_order": "none"}, "run_times": {"this_property": ["Our DFT code, r²SCAN single point with Bader charges (36 atoms, 200 k-points): 47 s on 16 vCPUs (AMD EPYC)."]}}